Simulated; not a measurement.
{"formula": "Ga2AsP", "space_group": "P-4m2", "property": "point defect", "of": {"defect": "Ce on Ga's site"}, "method": {"name": "HSE06 supercell at one k-point, with the atoms held where r²SCAN left them after a search in PBEsol, and corrected for its size", "program": "VASP 6.6.1, with our DFT code for the band gap and the permittivities, and pydefect 0.10.1 for the correction", "known_error": "Levels of a 4f shell weren't checked against measurement, but in r²SCAN Eu's lay 1.1 and 2.9 eV nearer the valence band, in two crystals, than an empirical model of spectra puts them."}, "notes": ["Where Ce has a partly filled d or f shell, its levels are less sure, since its structures and spins are r²SCAN's, and a hybrid too can misplace such a shell. Spin–orbit coupling is left out, though it is strong in the f shell of Ce.", "Only the nearest neighbours are listed, so longer bonds may be left out.", "The remaining notes are on the crystal's structure and ground state.", "The gap in r²SCAN is typically 20 to 30% too narrow, by our tests."], "caution": "Some of these results are doubtful; see the notes after them.", "values": {"host_band_gap_eV": 1.89, "stable_charges": [0], "transition_levels": []}, "structure": {"cell": {"a": 3.929, "c": 5.559}, "sites": [["Ga", "2g", 0, 0.5, 0.2585], ["As", "1a", 0, 0, 0], ["P", "1c", 0.5, 0.5, 0.5]], "relaxed_in": "r²SCAN", "starting_structure": "an ordered model of a disordered alloy, made by putting other elements into a structure from the Materials Project or the Crystallography Open Database and relaxing it with the learned potential PET-OMat"}, "ground_state": {"method": "r²SCAN", "program": "our DFT code", "energy_above_hull_meV_per_atom": 8, "magnetic_order": "none"}, "notes_on_the_results": {"notes": ["Charges from +2 to −3 were calculated, in a supercell of 48 atoms whose images lie 10.4 Å apart. There, at one mean-value k-point, away from Γ, VASP relaxed 22 defect structures with PBEsol, and then, with r²SCAN, the best at each charge that the defect held. A relaxation stops, often at its first step in the second functional, once it is predicted to gain under 4 meV more in the first or 8 meV in the second, and that gain is counted. One that runs out of steps may have up to 50 meV left. The size correction (after Kumagai and Oba) uses a static permittivity of 12.3.", "VASP then ran HSE06 on three of the defect's structures and on the perfect cell, with the atoms held. Those are the states that were stable in r²SCAN or might become so, and the hybrid hasn't tested any other charge. The valence-band top is the perfect cell's highest level, moved by r²SCAN's step from its k-point to the true top, and the gap of 1.9 eV is HSE06's by our DFT code.", "The defect is neutral at every Fermi level, with no level found in the gap. No positive state was found to be stable in the gap (though the crossing (+1/0) lies only 0.26 eV inside the valence band). No negative state was found to be stable in the gap.", "Counting from the valence-band top, the study from r²SCAN's energies, in the same gap, has (+1/0) at 0.31 eV.", "At a charge of 0, with one unpaired electron and 98% of the atoms' spin on one Ce, it has 2 P at 2.69 Å and 2 As at 2.73 to 3.03 Å, where Ga had 2 P at 2.38 Å and 2 As at 2.43 Å, and lies 0.9 Å off the site.", "Another form of this crystal is 4 meV per atom lower, so this one may be unstable to a distortion that this supercell can't hold."]}, "run_times": {"this_property": ["Our DFT code, r²SCAN single point (4 atoms, 96 k-points): 5 s on 4 vCPUs (AMD EPYC).", "Our DFT code, HSE06 single point with band energies (4 atoms, 108 k-points, bands at 1 k-point): 13 s on 16 vCPUs (AMD EPYC).", "Our DFT code, r²SCAN single point with band energies (4 atoms, 216 k-points, bands at 4 k-points): 7 s on 4 vCPUs (AMD EPYC).", "Our DFT code, r²SCAN DFPT Γ-point phonons, permittivity and Born charges with their ground state (4 atoms, 245 k-points, 1,183-point k-mesh for the density and further k-points of its own for the field's response): 41 s on 4 vCPUs (AMD EPYC).", "pydefect, finite-size charge corrections, 26 runs: 2 s each on 4 vCPUs, summing to 52 s.", "Its runs, timed or not, include those on the perfect crystal, and the semilocal search for the defect's structures."]}}